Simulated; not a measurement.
{"formula": "AgGaAl4S8", "space_group": "P-42m", "property": "Raman spectrum", "method": {"name": "harmonic modes at Γ, from force constants, Born charges and Raman tensors by perturbation theory in r²SCAN, with Placzek's formula for a powder's areas at 532 nm and 300 K, off resonance", "program": "The DFT code, with our own scripts for the modes, their symmetries and their areas", "known_error": "In our tests on 40 insulators, half of 110 measured Raman lines were met within 1.4%, and nine in ten within 7%; the line of largest area was the one that is measured strongest in 8 of 10 crystals (whose spectra we took from memory), and no efficiency was set against a measured one."}, "notes": ["Strongest means of largest area. Widths aren't calculated, and a narrow line may stand taller.", "Polar modes are given at their transverse frequencies, with only the Raman area that is scattered near those. Their longitudinal and oblique waves scatter at other frequencies, and are left out of the lines, the total and the shares.", "Stability away from Γ wasn't calculated.", "The remaining notes are on the crystal's structure and ground state.", "r²SCAN puts Cu's and Ag's filled d levels too high, so such a compound's gap is typically 0.6 to 1.1 eV too narrow, and can close."], "caution": "Some of these results are doubtful; see the notes after them.", "structure": {"cell": {"a": 5.198, "c": 11.248}, "sites": [["Ag", "1a", 0, 0, 0], ["Ga", "1b", 0.5, 0.5, 0.5], ["Al", "4m", 0, 0.5, 0.2605], ["S", "4n", 0.2408, 0.2408, 0.387], ["S", "4n", 0.2596, 0.2596, 0.8502]], "relaxed_in": "r²SCAN", "starting_structure": "a calculated one, made by putting other elements into a structure from the Materials Project or the Crystallography Open Database and relaxing it with the learned potential PET-OMat"}, "values": {"lines_allowed_by_symmetry": 25, "strongest_line_cm-1": 286, "strongest_line_percent_of_area": 31, "strongest_line_efficiency_1e-9_per_cm_per_sr": 550, "total_efficiency_1e-9_per_cm_per_sr": 1800, "lines": [{"frequency_cm-1": 50, "symmetry": "E", "area_percent_of_strongest": null, "kinetic_energy_and_motion": "Ag 65%, S 20%"}, {"frequency_cm-1": 95, "symmetry": "E", "area_percent_of_strongest": 9, "kinetic_energy_and_motion": "S 50%, Al 44%"}, {"frequency_cm-1": 124, "symmetry": "A1", "area_percent_of_strongest": 43, "kinetic_energy_and_motion": "S 71%, Al 29%"}, {"frequency_cm-1": 167, "symmetry": "B2", "area_percent_of_strongest": 6, "kinetic_energy_and_motion": "Ga 55%, S 41%"}, {"frequency_cm-1": 188, "symmetry": "E", "area_percent_of_strongest": 15, "kinetic_energy_and_motion": "S 73%, Al 25%"}, {"frequency_cm-1": 210, "symmetry": "A1", "area_percent_of_strongest": 46, "kinetic_energy_and_motion": "S 99%"}, {"frequency_cm-1": 228, "symmetry": "E", "area_percent_of_strongest": 13, "kinetic_energy_and_motion": "S 76%, Al 19%"}, {"frequency_cm-1": 286, "symmetry": "A1", "area_percent_of_strongest": 100, "kinetic_energy_and_motion": "S 97%"}, {"frequency_cm-1": 469, "symmetry": "E", "area_percent_of_strongest": "<1", "kinetic_energy_and_motion": "Al 57%, S 43%; stretches Al–S"}, {"frequency_cm-1": 516, "symmetry": "A1", "area_percent_of_strongest": 54, "kinetic_energy_and_motion": "Al 67%, S 33%; stretches Al–S"}], "other_lines_cm-1": [86, 128, 143, 174, 216, 288, 346, 346, 352, 356, 364, 381, 438, 461, 475], "optical_modes_by_where_symmetry_allows_them": {"Raman": "5A1 + 3B1", "Raman and infrared": "6B2 + 11E", "neither Raman nor infrared": "3A2"}, "mean_electronic_permittivity": 4.87}, "ground_state": {"method": "r²SCAN", "program": "dft", "energy_above_hull_meV_per_atom": 16, "magnetic_order": "none"}, "notes_on_the_results": {"notes": ["Of the 25 lines, 10 are described in full. What is described has about 88% of the area, and takes in the 8 strongest above 50 cm⁻¹.", "Its lines under 50 cm⁻¹ aren't counted among the strongest, in the shares or in the efficiencies. They lie close to the laser's own line, and their areas go nearly as the inverse square of an unsure frequency. As calculated, and in percent of the strongest line above 50 cm⁻¹, the area is 2 at 50 cm⁻¹.", "With a least direct gap of only 2.50 eV in r²SCAN, the Raman strengths are rough, and in our test a gap of 1.2 eV gave ZnO the wrong strongest line. They grow fast as a gap narrows, so any error in the gap shows in them, and a laser of 2.33 eV that is near the real gap, or above it, gives other strengths, by resonance."]}, "run_times": {"this_property": ["r²SCAN DFPT Γ-point phonons, permittivity and Born charges with their ground state (14 atoms, 64 k-points, 64-point k-mesh for the field's response in a reduced basis): 5.5 min on 16 vCPUs (AMD EPYC).", "r²SCAN DFPT Raman tensors and χ⁽²⁾ with their ground state (14 atoms, 50 k-points, 144-point k-mesh for the field's response in a reduced basis): 6.1 min on 16 vCPUs (Intel Xeon).", "Together these used 3.1 vCPU-hours."]}}